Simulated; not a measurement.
{"formula": "CsSnS3", "space_group": "P-1", "property": "infrared spectrum", "method": {"name": "r²SCAN+rVV10, from the harmonic vibrations at Γ and the Born charges, with the response to a field in r²SCAN", "program": "dft", "known_error": "In our tests of r²SCAN on 200 measured infrared and Raman lines of 41 crystals, half of the frequencies were within 1.6% and nine in ten within 7%, soft ones worst, but no intensity was compared with a measurement."}, "notes": ["By symmetry, the optical modes are 15Ag, seen in Raman spectra alone; and 12Au, seen in infrared spectra alone.", "Only a few kinds of bond are examined in naming a mode's motion, so it may also stretch others.", "The lines are at their harmonic, transverse frequencies. Stability away from Γ wasn't calculated. Intensities are areas, averaged over directions and for a mole of the formula as it's written. A relative one has the largest as 100, and is null where symmetry forbids the line. Only the main shares of the kinetic energy are given.", "The values leave out spin–orbit coupling.", "The remaining notes are on the crystal's structure and ground state.", "The gap in r²SCAN+rVV10 is typically 20 to 30% too narrow, by our tests."], "structure": {"cell": {"a": 6.794, "b": 7.002, "c": 7.706, "alpha": 94.4, "beta": 115.46, "gamma": 109.41}, "sites": [["Cs", "2i", 0.2342, 0.1845, 0.3703], ["Sn", "2i", 0.2242, 0.5166, 0.9259], ["S", "2i", 0.1695, 0.6109, 0.6066], ["S", "2i", 0.2217, 0.6971, 0.2066], ["S", "2i", 0.3386, 0.2235, 0.9463]], "relaxed_in": "r²SCAN+rVV10", "starting_structure": "a calculated one from the Materials Project"}, "values": {"infrared_active_lines": 12, "strongest_line_cm-1": 232, "its_intensity_km_per_mol": 398, "total_intensity_km_per_mol": 1204, "highest_polar_longitudinal_frequency_cm-1": 368, "lines": [{"frequency_cm-1": 46, "symmetry": "Ag", "relative_intensity": null, "raman_active": true, "kinetic_energy": "Cs 97%"}, {"frequency_cm-1": 51, "symmetry": "Au", "relative_intensity": 3, "raman_active": false, "kinetic_energy": "Cs 58%, Sn 23%, S 18%"}, {"frequency_cm-1": 58, "symmetry": "Ag", "relative_intensity": null, "raman_active": true, "kinetic_energy": "Cs 89%"}, {"frequency_cm-1": 62, "symmetry": "Ag", "relative_intensity": null, "raman_active": true, "kinetic_energy": "Cs 92%"}, {"frequency_cm-1": 66, "symmetry": "Au", "relative_intensity": 1, "raman_active": false, "kinetic_energy": "Cs 49%, Sn 32%, S 18%"}, {"frequency_cm-1": 74, "symmetry": "Au", "relative_intensity": 5, "raman_active": false, "kinetic_energy": "Cs 62%, Sn 22%, S 16%"}, {"frequency_cm-1": 83, "symmetry": "Ag", "relative_intensity": null, "raman_active": true, "kinetic_energy": "Sn 76%, S 19%"}, {"frequency_cm-1": 102, "symmetry": "Au", "relative_intensity": 0, "raman_active": false, "kinetic_energy": "S 89%"}, {"frequency_cm-1": 104, "symmetry": "Ag", "relative_intensity": null, "raman_active": true, "kinetic_energy": "S 76%, Sn 16%"}, {"frequency_cm-1": 111, "symmetry": "Ag", "relative_intensity": null, "raman_active": true, "kinetic_energy": "S 83%"}, {"frequency_cm-1": 126, "symmetry": "Au", "relative_intensity": 3, "raman_active": false, "kinetic_energy": "S 88%", "motion": "shifts S₂ groups"}, {"frequency_cm-1": 130, "symmetry": "Ag", "relative_intensity": null, "raman_active": true, "kinetic_energy": "Sn 63%, S 37%"}, {"frequency_cm-1": 145, "symmetry": "Au", "relative_intensity": 35, "raman_active": false, "kinetic_energy": "S 84%"}, {"frequency_cm-1": 153, "symmetry": "Au", "relative_intensity": 26, "raman_active": false, "kinetic_energy": "S 82%, Sn 18%"}, {"frequency_cm-1": 160, "symmetry": "Ag", "relative_intensity": null, "raman_active": true, "kinetic_energy": "S 71%, Sn 29%", "motion": "turns S₂ groups"}, {"frequency_cm-1": 174, "symmetry": "Ag", "relative_intensity": null, "raman_active": true, "kinetic_energy": "Sn 59%, S 40%"}, {"frequency_cm-1": 229, "symmetry": "Ag", "relative_intensity": null, "raman_active": true, "kinetic_energy": "S 97%", "motion": "stretches Sn–S"}, {"frequency_cm-1": 232, "symmetry": "Au", "relative_intensity": 100, "raman_active": false, "kinetic_energy": "S 82%, Sn 18%", "motion": "stretches Sn–S"}, {"frequency_cm-1": 257, "symmetry": "Au", "relative_intensity": 26, "raman_active": false, "kinetic_energy": "S 93%", "motion": "stretches Sn–S"}, {"frequency_cm-1": 287, "symmetry": "Au", "relative_intensity": 25, "raman_active": false, "kinetic_energy": "S 85%, Sn 15%", "motion": "stretches Sn–S"}, {"frequency_cm-1": 291, "symmetry": "Ag", "relative_intensity": null, "raman_active": true, "kinetic_energy": "S 92%", "motion": "stretches Sn–S"}, {"frequency_cm-1": 321, "symmetry": "Au", "relative_intensity": 31, "raman_active": false, "kinetic_energy": "S 90%", "motion": "stretches Sn–S"}, {"frequency_cm-1": 330, "symmetry": "Ag", "relative_intensity": null, "raman_active": true, "kinetic_energy": "S 92%", "motion": "turns S₂ groups"}, {"frequency_cm-1": 340, "symmetry": "Ag", "relative_intensity": null, "raman_active": true, "kinetic_energy": "S 92%", "motion": "stretches Sn–S"}, {"frequency_cm-1": 344, "symmetry": "Au", "relative_intensity": 46, "raman_active": false, "kinetic_energy": "S 70%, Sn 30%", "motion": "stretches Sn–S"}, {"frequency_cm-1": 362, "symmetry": "Ag", "relative_intensity": null, "raman_active": true, "kinetic_energy": "S 83%, Sn 17%", "motion": "stretches Sn–S"}, {"frequency_cm-1": 470, "symmetry": "Ag", "relative_intensity": null, "raman_active": true, "kinetic_energy": "S 100%", "motion": "stretches S–S"}]}, "ground_state": {"method": "r²SCAN+rVV10", "program": "dft", "energy_above_hull_meV_per_atom": 0, "magnetic_order": "none"}, "notes_on_the_results": {"notes": ["The Born charges, as means over directions and each element's atoms, are 1.35 for Cs, 3.40 for Sn and −1.59 for S. A line's dipole needn't follow from the mean Born charges, since their principal values run from 1.89 to 4.76 for Sn and from −2.86 to −0.51 for S."]}, "run_times": {"this_property": ["r²SCAN+rVV10 finite-difference Γ-point phonons with their ground state (10 atoms, 48 k-points): 87 s on 16 vCPUs (AMD EPYC).", "r²SCAN DFPT permittivity and Born charges with their ground state (10 atoms, 48 k-points, further k-points of its own for the field's response): 22 s on 16 vCPUs (AMD EPYC).", "Together these used 29 vCPU-minutes."]}}